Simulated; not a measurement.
{"material": "amorphous Ga₀.₇In₀.₃O₁.₀₉N₀.₂₇ on GaN", "family": "amorphous insulators on GaN and silicon carbide", "design": {"channel": "GaN", "host": "Ga", "guest": "In", "share": 0.3, "nitrogen": 0.2}, "what": "one periodic stack of amorphous Ga₀.₇In₀.₃O₁.₀₉N₀.₂₇ and GaN(0001), with two interfaces", "formula": "Ga160In17H18N137O69", "method": "Quenched from the melt with the learned potential PET-MAD, and partly relaxed in r²SCAN with the channel's inner planes held. The barriers use this stack's line-up, HSE06 edges for the channel, and dielectric-dependent PBE0 edges for the vibrating glass. The channel is two mirrored halves, whose backs are capped with hydrogen and face each other across a gap.", "check_against_measurements": {"summary": "Barriers for holes were compared with 18 photoemission values from three groups, mostly of simple oxides on GaN. A change of insulator within one group's values was 0.63 eV off, against 1.03 eV for predicting no change, but among the metal oxides alone it was hardly better than predicting no change. Barriers for electrons failed the same check (1.6 eV off, no better than no change), and oxynitrides, the interface's own dipole and the other properties are unchecked.", "properties": {"barrier for holes": {"bar": "missed, with an error in a change of 0.63 eV, where 0.5 was allowed and predicting no change gives 1.03", "least_change_taken_as_resolved": "0.65 eV"}}, "failed": {"barrier for electrons": "an error in a change of 1.63 eV, against a bar of 0.50 and 1.60 for predicting no change"}}, "known_limit": "Against 12 measured cases on GaN and SiC, ten of this method's conduction edges were within about 0.8 eV, as often high as low. MgO's was about 3 eV too low, and that of an oxide of Al and Ti 1.5 eV too high. So a change in the barrier for electrons between insulators was no better than predicting none.", "caveats": ["By our own rule, a cell is partly crystallised if its cations' strongest Bragg peak is over half a perfect crystal's. Glassy ones have 0.15 to 0.4 of it, and some lie between.", "The hybrid's gaps of these glasses can miss those of real films by about 2 eV either way. Silica's is 9.9 eV against a measured 8.9 (Afanas'ev and Stesmans, 2000), and MgO's barriers on GaN are 2.3 eV for holes and 0.1 for electrons, against a measured 1.2 and 2.8 (Supardan and colleagues, 2019)."], "against_photoemission": "This very pair wasn't compared. In the check's Ga₂O₃ on GaN, the insulator's conduction edge over the channel's valence edge is 0.38 eV below one group's measured value, and the barrier for holes is within 0.1 eV of one group's measured value. Nitrogen moves the valence edge, and this design may miss by another amount.", "quench_ps": 14.1, "partly_crystallised": false, "strongest_bragg_peak_of_the_cations": 0.281, "barriers_ev": {"electrons": -0.05, "holes": -0.438}, "r2scan_gap_at_one_k_point_ev": 1.245, "largest_force_left_ev_angstrom": 0.065, "structure_from_learned_potential": {"lattice_angstrom": [[9.567, 5.524, 0.0], [-9.567, 5.524, 0.0], [0.0, 0.0, 48.264]], "sites_fractional": [["Ga", 0.0008, 0.503, 0.581], ["Ga", 0.173, 0.8339, 0.581], ["Ga", 0.0013, 0.0015, 0.5805], ["Ga", 0.169, 0.3337, 0.5797], ["Ga", 0.3349, 0.6685, 0.5828], ["Ga", 0.337, 0.1696, 0.581], ["Ga", 0.5053, 0.5024, 0.5813], ["Ga", 0.6691, 0.8333, 0.5795], ["Ga", 0.5022, 0.999, 0.5799], ["Ga", 0.673, 0.3347, 0.5836], ["Ga", 0.8371, 0.6668, 0.5815], ["Ga", 0.8388, 0.1681, 0.5798], ["N", 0.1693, 0.667, 0.5677], ["N", 0.3372, 0.0022, 0.568], ["N", 0.1687, 0.167, 0.5676], ["N", 0.3368, 0.5024, 0.5688], ["N", 0.5008, 0.8316, 0.5679], ["N", 0.5059, 0.3363, 0.5684], ["N", 0.671, 0.6678, 0.568], ["N", 0.8353, 0.9988, 0.5667], ["N", 0.6695, 0.166, 0.5681], ["N", 0.8348, 0.5012, 0.5678], ["N", 0.0045, 0.8348, 0.5686], ["N", 0.0032, 0.3366, 0.5679], ["Ga", 0.1671, 0.6666, 0.5276], ["Ga", 0.3336, 0.0003, 0.5274], ["Ga", 0.167, 0.1664, 0.5273], ["Ga", 0.3343, 0.501, 0.5279], ["Ga", 0.4996, 0.8327, 0.5274], ["Ga", 0.5015, 0.334, 0.528], ["Ga", 0.6674, 0.6664, 0.5274], ["Ga", 0.8336, 0.9997, 0.5268], ["Ga", 0.667, 0.1672, 0.5277], ["Ga", 0.8329, 0.4997, 0.5277], ["Ga", 0.0004, 0.8331, 0.5278], ["Ga", 0.0003, 0.3341, 0.5273], ["N", 0.0, 0.5, 0.5143], ["N", 0.1667, 0.8333, 0.5143], ["N", 0.0, 0.0, 0.5143], ["N", 0.1667, 0.3333, 0.5143], ["N", 0.3333, 0.6667, 0.5143], ["N", 0.3333, 0.1667, 0.5143], ["N", 0.5, 0.5, 0.5143], ["N", 0.6667, 0.8333, 0.5143], ["N", 0.5, 0.0, 0.5143], ["N", 0.6667, 0.3333, 0.5143], ["N", 0.8333, 0.6667, 0.5143], ["N", 0.8333, 0.1667, 0.5143], ["Ga", 0.0, 0.5, 0.4737], ["Ga", 0.1667, 0.8333, 0.4737], ["Ga", 0.0, 0.0, 0.4737], ["Ga", 0.1667, 0.3333, 0.4737], ["Ga", 0.3333, 0.6667, 0.4737], ["Ga", 0.3333, 0.1667, 0.4737], ["Ga", 0.5, 0.5, 0.4737], ["Ga", 0.6667, 0.8333, 0.4737], ["Ga", 0.5, 0.0, 0.4737], ["Ga", 0.6667, 0.3333, 0.4737], ["Ga", 0.8333, 0.6667, 0.4737], ["Ga", 0.8333, 0.1667, 0.4737], ["N", 0.1667, 0.6667, 0.4604], ["N", 0.3333, 1.0, 0.4604], ["N", 0.1667, 0.1667, 0.4604], ["N", 0.3333, 0.5, 0.4604], ["N", 0.5, 0.8333, 0.4604], ["N", 0.5, 0.3333, 0.4604], ["N", 0.6667, 0.6667, 0.4604], ["N", 0.8333, 1.0, 0.4604], ["N", 0.6667, 0.1667, 0.4604], ["N", 0.8333, 0.5, 0.4604], ["N", 0.0, 0.8333, 0.4604], ["N", 1.0, 0.3333, 0.4604], ["Ga", 0.1667, 0.6667, 0.4199], ["Ga", 0.3333, 1.0, 0.4199], ["Ga", 0.1667, 0.1667, 0.4199], ["Ga", 0.3333, 0.5, 0.4199], ["Ga", 0.5, 0.8333, 0.4199], ["Ga", 0.5, 0.3333, 0.4199], ["Ga", 0.6667, 0.6667, 0.4199], ["Ga", 0.8333, 1.0, 0.4199], ["Ga", 0.6667, 0.1667, 0.4199], ["Ga", 0.8333, 0.5, 0.4199], ["Ga", 0.0, 0.8333, 0.4199], ["Ga", 1.0, 0.3333, 0.4199], ["N", 0.0, 0.5, 0.4066], ["N", 0.1667, 0.8333, 0.4066], ["N", 0.0, 0.0, 0.4066], ["N", 0.1667, 0.3333, 0.4066], ["N", 0.3333, 0.6667, 0.4066], ["N", 0.3333, 0.1667, 0.4066], ["N", 0.5, 0.5, 0.4066], ["N", 0.6667, 0.8333, 0.4066], ["N", 0.5, 0.0, 0.4066], ["N", 0.6667, 0.3333, 0.4066], ["N", 0.8333, 0.6667, 0.4066], ["N", 0.8333, 0.1667, 0.4066], ["Ga", 0.0, 0.5, 0.3661], ["Ga", 0.1667, 0.8333, 0.3661], ["Ga", 0.0, 0.0, 0.3661], ["Ga", 0.1667, 0.3333, 0.3661], ["Ga", 0.3333, 0.6667, 0.3661], ["Ga", 0.3333, 0.1667, 0.3661], ["Ga", 0.5, 0.5, 0.3661], ["Ga", 0.6667, 0.8333, 0.3661], ["Ga", 0.5, 0.0, 0.3661], ["Ga", 0.6667, 0.3333, 0.3661], ["Ga", 0.8333, 0.6667, 0.3661], ["Ga", 0.8333, 0.1667, 0.3661], ["N", 0.1667, 0.6667, 0.3528], ["N", 0.3333, 1.0, 0.3528], ["N", 0.1667, 0.1667, 0.3528], ["N", 0.3333, 0.5, 0.3528], ["N", 0.5, 0.8333, 0.3528], ["N", 0.5, 0.3333, 0.3528], ["N", 0.6667, 0.6667, 0.3528], ["N", 0.8333, 1.0, 0.3528], ["N", 0.6667, 0.1667, 0.3528], ["N", 0.8333, 0.5, 0.3528], ["N", 0.0, 0.8333, 0.3528], ["N", 1.0, 0.3333, 0.3528], ["H", 0.3333, 1.0, 0.3317], ["H", 0.1667, 0.1667, 0.3317], ["H", 0.3333, 0.5, 0.3317], ["H", 0.5, 0.8333, 0.3317], ["H", 0.6667, 0.6667, 0.3317], ["H", 0.6667, 0.1667, 0.3317], ["H", 0.8333, 0.5, 0.3317], ["H", 0.0, 0.8333, 0.3317], ["H", 1.0, 0.3333, 0.3317], ["Ga", 0.9986, 0.496, 0.0019], ["Ga", 0.1654, 0.8282, 0.0017], ["Ga", 0.0011, 0.9994, 0.0054], ["Ga", 0.1636, 0.3316, 0.9982], ["Ga", 0.3337, 0.6619, 0.9973], ["Ga", 0.3328, 0.161, 0.9985], ["Ga", 0.4948, 0.4947, 0.9994], ["Ga", 0.6633, 0.8293, 0.9974], ["Ga", 0.4943, 0.992, 0.9993], ["Ga", 0.6627, 0.3275, 0.0031], ["Ga", 0.8302, 0.6607, 0.0007], ["Ga", 0.8265, 0.1647, 0.0005], ["N", 0.1684, 0.6623, 0.0134], ["N", 0.3304, 0.9948, 0.014], ["N", 0.1663, 0.1672, 0.0126], ["N", 0.3295, 0.4951, 0.0123], ["N", 0.4993, 0.8277, 0.0126], ["N", 0.4947, 0.3296, 0.0137], ["N", 0.6641, 0.6644, 0.012], ["N", 0.8309, 0.9968, 0.0117], ["N", 0.6602, 0.1587, 0.0144], ["N", 0.8319, 0.4968, 0.0146], ["N", 0.9964, 0.8298, 0.0133], ["N", 0.9971, 0.3275, 0.0133], ["Ga", 0.1682, 0.6661, 0.0538], ["Ga", 0.334, 0.0001, 0.0538], ["Ga", 0.1688, 0.1689, 0.0539], ["Ga", 0.3329, 0.5, 0.0531], ["Ga", 0.4995, 0.8324, 0.0531], ["Ga", 0.4987, 0.333, 0.0539], ["Ga", 0.6658, 0.6665, 0.0532], ["Ga", 0.8312, 0.9992, 0.0539], ["Ga", 0.6653, 0.165, 0.0543], ["Ga", 0.8334, 0.4996, 0.0546], ["Ga", 0.9998, 0.8318, 0.0546], ["Ga", 0.0002, 0.3326, 0.0538], ["N", 0.0, 0.5, 0.0671], ["N", 0.1667, 0.8333, 0.0671], ["N", 0.0, 0.0, 0.0671], ["N", 0.1667, 0.3333, 0.0671], ["N", 0.3333, 0.6667, 0.0671], ["N", 0.3333, 0.1667, 0.0671], ["N", 0.5, 0.5, 0.0671], ["N", 0.6667, 0.8333, 0.0671], ["N", 0.5, 0.0, 0.0671], ["N", 0.6667, 0.3333, 0.0671], ["N", 0.8333, 0.6667, 0.0671], ["N", 0.8333, 0.1667, 0.0671], ["Ga", 0.0, 0.5, 0.1076], ["Ga", 0.1667, 0.8333, 0.1076], ["Ga", 0.0, 0.0, 0.1076], ["Ga", 0.1667, 0.3333, 0.1076], ["Ga", 0.3333, 0.6667, 0.1076], ["Ga", 0.3333, 0.1667, 0.1076], ["Ga", 0.5, 0.5, 0.1076], ["Ga", 0.6667, 0.8333, 0.1076], ["Ga", 0.5, 0.0, 0.1076], ["Ga", 0.6667, 0.3333, 0.1076], ["Ga", 0.8333, 0.6667, 0.1076], ["Ga", 0.8333, 0.1667, 0.1076], ["N", 0.1667, 0.6667, 0.1209], ["N", 0.3333, 1.0, 0.1209], ["N", 0.1667, 0.1667, 0.1209], ["N", 0.3333, 0.5, 0.1209], ["N", 0.5, 0.8333, 0.1209], ["N", 0.5, 0.3333, 0.1209], ["N", 0.6667, 0.6667, 0.1209], ["N", 0.8333, 1.0, 0.1209], ["N", 0.6667, 0.1667, 0.1209], ["N", 0.8333, 0.5, 0.1209], ["N", 0.0, 0.8333, 0.1209], ["N", 1.0, 0.3333, 0.1209], ["Ga", 0.1667, 0.6667, 0.1614], ["Ga", 0.3333, 1.0, 0.1614], ["Ga", 0.1667, 0.1667, 0.1614], ["Ga", 0.3333, 0.5, 0.1614], ["Ga", 0.5, 0.8333, 0.1614], ["Ga", 0.5, 0.3333, 0.1614], ["Ga", 0.6667, 0.6667, 0.1614], ["Ga", 0.8333, 1.0, 0.1614], ["Ga", 0.6667, 0.1667, 0.1614], ["Ga", 0.8333, 0.5, 0.1614], ["Ga", 0.0, 0.8333, 0.1614], ["Ga", 1.0, 0.3333, 0.1614], ["N", 0.0, 0.5, 0.1747], ["N", 0.1667, 0.8333, 0.1747], ["N", 0.0, 0.0, 0.1747], ["N", 0.1667, 0.3333, 0.1747], ["N", 0.3333, 0.6667, 0.1747], ["N", 0.3333, 0.1667, 0.1747], ["N", 0.5, 0.5, 0.1747], ["N", 0.6667, 0.8333, 0.1747], ["N", 0.5, 0.0, 0.1747], ["N", 0.6667, 0.3333, 0.1747], ["N", 0.8333, 0.6667, 0.1747], ["N", 0.8333, 0.1667, 0.1747], ["Ga", 0.0, 0.5, 0.2152], ["Ga", 0.1667, 0.8333, 0.2152], ["Ga", 0.0, 0.0, 0.2152], ["Ga", 0.1667, 0.3333, 0.2152], ["Ga", 0.3333, 0.6667, 0.2152], ["Ga", 0.3333, 0.1667, 0.2152], ["Ga", 0.5, 0.5, 0.2152], ["Ga", 0.6667, 0.8333, 0.2152], ["Ga", 0.5, 0.0, 0.2152], ["Ga", 0.6667, 0.3333, 0.2152], ["Ga", 0.8333, 0.6667, 0.2152], ["Ga", 0.8333, 0.1667, 0.2152], ["N", 0.1667, 0.6667, 0.2285], ["N", 0.3333, 1.0, 0.2285], ["N", 0.1667, 0.1667, 0.2285], ["N", 0.3333, 0.5, 0.2285], ["N", 0.5, 0.8333, 0.2285], ["N", 0.5, 0.3333, 0.2285], ["N", 0.6667, 0.6667, 0.2285], ["N", 0.8333, 1.0, 0.2285], ["N", 0.6667, 0.1667, 0.2285], ["N", 0.8333, 0.5, 0.2285], ["N", 0.0, 0.8333, 0.2285], ["N", 1.0, 0.3333, 0.2285], ["H", 0.3333, 1.0, 0.2496], ["H", 0.1667, 0.1667, 0.2496], ["H", 0.3333, 0.5, 0.2496], ["H", 0.5, 0.8333, 0.2496], ["H", 0.6667, 0.6667, 0.2496], ["H", 0.6667, 0.1667, 0.2496], ["H", 0.8333, 0.5, 0.2496], ["H", 0.0, 0.8333, 0.2496], ["H", 1.0, 0.3333, 0.2496], ["O", 0.1977, 0.7132, 0.776], ["Ga", 0.0835, 0.9346, 0.7968], ["O", 0.3593, 0.3729, 0.8389], ["O", 0.3077, 0.1302, 0.9621], ["Ga", 0.0034, 0.6542, 0.9473], ["O", 0.9842, 0.9639, 0.929], ["Ga", 0.6592, 0.4804, 0.9491], ["N", 0.5337, 0.8784, 0.7929], ["N", 0.4933, 0.8351, 0.9019], ["Ga", 0.8833, 0.8117, 0.6911], ["In", 0.2217, 0.2905, 0.7032], ["Ga", 0.2198, 0.0363, 0.6781], ["O", 0.621, 0.958, 0.7248], ["O", 0.9229, 0.5014, 0.7366], ["O", 0.7016, 0.2897, 0.6929], ["N", 0.6991, 0.3278, 0.6219], ["Ga", 0.6037, 0.8465, 0.7575], ["O", 0.1842, 0.7893, 0.7151], ["O", 0.7299, 0.7407, 0.9038], ["Ga", 0.774, 0.1801, 0.8889], ["N", 0.2547, 0.5178, 0.8963], ["Ga", 0.4871, 0.8272, 0.9416], ["O", 0.3638, 0.6597, 0.9593], ["In", 0.5337, 0.3004, 0.8874], ["O", 0.8722, 0.9715, 0.6956], ["Ga", 0.3633, 0.4068, 0.7993], ["Ga", 0.0201, 0.1628, 0.639], ["Ga", 0.8168, 0.2174, 0.6827], ["O", 0.1786, 0.8426, 0.6198], ["Ga", 0.4639, 0.9934, 0.8957], ["N", 0.6168, 0.1693, 0.9083], ["O", 0.6641, 0.8451, 0.9583], ["In", 0.6608, 0.0793, 0.8188], ["Ga", 0.9157, 0.0696, 0.7285], ["O", 0.5023, 0.4877, 0.9607], ["Ga", 0.9836, 0.3736, 0.7407], ["O", 0.3976, 0.4728, 0.7168], ["O", 0.6782, 0.46, 0.9139], ["O", 0.1501, 0.3419, 0.9596], ["O", 0.1678, 0.4888, 0.7314], ["O", 0.883, 0.1482, 0.819], ["Ga", 0.7935, 0.8786, 0.9308], ["In", 0.3301, 0.608, 0.7008], ["N", 0.6743, 0.472, 0.8574], ["O", 0.9713, 0.613, 0.8598], ["O", 0.9952, 0.5124, 0.6194], ["O", 0.9772, 0.5265, 0.8125], ["O", 0.9875, 0.2911, 0.7732], ["Ga", 0.5173, 0.2805, 0.7003], ["N", 0.0832, 0.0958, 0.8057], ["O", 0.3985, 0.7398, 0.7382], ["In", 0.5394, 0.2902, 0.7967], ["Ga", 0.81, 0.7768, 0.7579], ["Ga", 0.2995, 0.1317, 0.7467], ["O", 0.9386, 0.7673, 0.7807], ["In", 0.4154, 0.923, 0.7121], ["In", 0.6766, 0.8573, 0.8737], ["O", 0.1634, 0.3249, 0.6187], ["In", 0.3369, 0.4659, 0.9323], ["Ga", 0.9446, 0.1065, 0.7849], ["Ga", 0.5525, 0.5293, 0.8424], ["O", 0.4272, 0.0861, 0.8663], ["Ga", 0.3721, 0.6868, 0.8767], ["N", 0.0506, 0.8618, 0.6713], ["Ga", 0.9834, 0.0417, 0.8956], ["O", 0.7109, 0.2907, 0.8114], ["O", 0.5089, 0.9866, 0.6197], ["N", 0.3052, 0.7616, 0.8436], ["O", 0.1353, 0.4276, 0.85], ["Ga", 0.3034, 0.9788, 0.9469], ["O", 0.6647, 0.0359, 0.86], ["O", 0.5627, 0.4936, 0.8044], ["O", 0.4435, 0.0638, 0.7438], ["O", 0.4437, 0.7987, 0.6785], ["O", 0.3756, 0.3533, 0.8982], ["O", 0.6901, 0.0476, 0.6669], ["O", 0.887, 0.7287, 0.724], ["In", 0.3536, 0.3528, 0.6423], ["O", 0.1864, 0.6616, 0.6665], ["O", 0.3164, 0.673, 0.6207], ["O", 0.8495, 0.332, 0.8642], ["O", 0.6238, 0.4292, 0.7239], ["O", 0.8963, 0.932, 0.8621], ["O", 0.4394, 0.068, 0.8097], ["O", 0.8515, 0.1327, 0.6171], ["Ga", 0.9965, 0.0861, 0.8396], ["O", 0.8311, 0.6377, 0.9623], ["Ga", 0.2703, 0.6036, 0.7618], ["O", 0.5033, 0.3323, 0.6651], ["O", 0.979, 0.2828, 0.6619], ["O", 0.806, 0.0275, 0.905], ["Ga", 0.423, 0.7145, 0.8182], ["O", 0.8951, 0.2225, 0.7172], ["O", 0.2718, 0.4515, 0.6698], ["O", 0.1968, 0.9627, 0.7657], ["N", 0.4006, 0.3091, 0.7676], ["N", 0.2973, 0.5353, 0.7955], ["O", 0.149, 0.8124, 0.9636], ["O", 0.0987, 0.1812, 0.8717], ["Ga", 0.2517, 0.37, 0.8708], ["In", 0.6511, 0.8676, 0.6904], ["Ga", 0.1075, 0.6853, 0.8324], ["O", 0.9849, 0.6176, 0.9115], ["O", 0.2924, 0.9336, 0.9117], ["Ga", 0.6779, 0.6797, 0.6348], ["O", 0.3499, 0.1858, 0.6187], ["O", 0.151, 0.8711, 0.8251], ["O", 0.8907, 0.5586, 0.6761], ["O", 0.3607, 0.9897, 0.6657], ["Ga", 0.3218, 0.8184, 0.6432], ["N", 0.8421, 0.674, 0.6222], ["In", 0.1381, 0.4835, 0.6423], ["Ga", 0.8148, 0.4387, 0.8389], ["O", 0.8157, 0.1878, 0.9625], ["O", 0.6532, 0.3223, 0.9651], ["N", 0.8265, 0.963, 0.7601], ["In", 0.5134, 0.177, 0.6401], ["In", 0.0616, 0.3956, 0.8111], ["In", 0.0414, 0.485, 0.8851], ["N", 0.6208, 0.6827, 0.752], ["Ga", 0.8333, 0.4996, 0.6364], ["Ga", 0.6805, 0.0011, 0.6306], ["Ga", 0.6407, 0.1652, 0.9465], ["Ga", 0.074, 0.7112, 0.6843], ["In", 0.3734, 0.9216, 0.7769], ["O", 0.1641, 0.1667, 0.6638], ["O", 0.1056, 0.1562, 0.7343], ["O", 0.0038, 0.9983, 0.6197], ["In", 0.8219, 0.6236, 0.8886], ["O", 0.0017, 0.4969, 0.9635], ["O", 0.666, 0.8322, 0.6191], ["N", 0.5163, 0.6813, 0.8494], ["In", 0.0519, 0.7246, 0.7503], ["N", 0.3257, 0.1593, 0.7075], ["O", 0.9455, 0.3075, 0.9111], ["O", 0.7063, 0.7244, 0.6723], ["Ga", 0.3339, 0.9554, 0.8404], ["Ga", 0.7957, 0.4744, 0.7095], ["Ga", 0.5177, 0.4913, 0.7452], ["O", 0.5162, 0.5278, 0.6202], ["Ga", 0.9836, 0.3318, 0.9472], ["Ga", 0.0172, 0.843, 0.6324], ["N", 0.4865, 0.987, 0.9598]]}, "structure_after_r2scan": {"lattice_angstrom": [[9.567, 5.524, 0.0], [-9.567, 5.524, 0.0], [0.0, 0.0, 48.264]], "sites_fractional": [["Ga", 0.0006, 0.5051, 0.5812], ["Ga", 0.1729, 0.8358, 0.5817], ["Ga", 0.0017, 0.0036, 0.5808], ["Ga", 0.1692, 0.3359, 0.5798], ["Ga", 0.3351, 0.6711, 0.5832], ["Ga", 0.3373, 0.1719, 0.5814], ["Ga", 0.5059, 0.5049, 0.5817], ["Ga", 0.6695, 0.8356, 0.5798], ["Ga", 0.5021, 0.0009, 0.5805], ["Ga", 0.6736, 0.3368, 0.5839], ["Ga", 0.8371, 0.6691, 0.582], ["Ga", 0.8389, 0.1697, 0.58], ["N", 0.1695, 0.6692, 0.568], ["N", 0.3374, 0.004, 0.5683], ["N", 0.1691, 0.1691, 0.5677], ["N", 0.3373, 0.5048, 0.569], ["N", 0.5011, 0.8338, 0.5681], ["N", 0.5063, 0.3386, 0.5685], ["N", 0.6714, 0.6703, 0.5681], ["N", 0.8358, 0.0007, 0.5668], ["N", 0.6697, 0.1677, 0.5684], ["N", 0.835, 0.5035, 0.5679], ["N", 0.0047, 0.8366, 0.5687], ["N", 0.003, 0.3385, 0.568], ["Ga", 0.1671, 0.667, 0.5278], ["Ga", 0.3337, 0.0005, 0.5277], ["Ga", 0.1672, 0.1667, 0.5274], ["Ga", 0.3344, 0.5014, 0.5281], ["Ga", 0.4995, 0.833, 0.5276], ["Ga", 0.5016, 0.3343, 0.5282], ["Ga", 0.6675, 0.6667, 0.5276], ["Ga", 0.8337, 0.9999, 0.527], ["Ga", 0.6669, 0.1674, 0.5278], ["Ga", 0.833, 0.5001, 0.5278], ["Ga", 0.0005, 0.8334, 0.528], ["Ga", 0.0003, 0.3344, 0.5274], ["N", 0.0, 0.5, 0.5143], ["N", 0.1667, 0.8333, 0.5143], ["N", 0.0, 0.0, 0.5143], ["N", 0.1667, 0.3333, 0.5143], ["N", 0.3333, 0.6667, 0.5143], ["N", 0.3333, 0.1667, 0.5143], ["N", 0.5, 0.5, 0.5143], ["N", 0.6667, 0.8333, 0.5143], ["N", 0.5, 0.0, 0.5143], ["N", 0.6667, 0.3333, 0.5143], ["N", 0.8333, 0.6667, 0.5143], ["N", 0.8333, 0.1667, 0.5143], ["Ga", 0.0, 0.5, 0.4737], ["Ga", 0.1667, 0.8333, 0.4737], ["Ga", 0.0, 0.0, 0.4737], ["Ga", 0.1667, 0.3333, 0.4737], ["Ga", 0.3333, 0.6667, 0.4737], ["Ga", 0.3333, 0.1667, 0.4737], ["Ga", 0.5, 0.5, 0.4737], ["Ga", 0.6667, 0.8333, 0.4737], ["Ga", 0.5, 0.0, 0.4737], ["Ga", 0.6667, 0.3333, 0.4737], ["Ga", 0.8333, 0.6667, 0.4737], ["Ga", 0.8333, 0.1667, 0.4737], ["N", 0.1667, 0.6667, 0.4604], ["N", 0.3333, 1.0, 0.4604], ["N", 0.1667, 0.1667, 0.4604], ["N", 0.3333, 0.5, 0.4604], ["N", 0.5, 0.8333, 0.4604], ["N", 0.5, 0.3333, 0.4604], ["N", 0.6667, 0.6667, 0.4604], ["N", 0.8333, 1.0, 0.4604], ["N", 0.6667, 0.1667, 0.4604], ["N", 0.8333, 0.5, 0.4604], ["N", 0.0, 0.8333, 0.4604], ["N", 1.0, 0.3333, 0.4604], ["Ga", 0.1667, 0.6667, 0.4199], ["Ga", 0.3333, 1.0, 0.4199], ["Ga", 0.1667, 0.1667, 0.4199], ["Ga", 0.3333, 0.5, 0.4199], ["Ga", 0.5, 0.8333, 0.4199], ["Ga", 0.5, 0.3333, 0.4199], ["Ga", 0.6667, 0.6667, 0.4199], ["Ga", 0.8333, 1.0, 0.4199], ["Ga", 0.6667, 0.1667, 0.4199], ["Ga", 0.8333, 0.5, 0.4199], ["Ga", 0.0, 0.8333, 0.4199], ["Ga", 1.0, 0.3333, 0.4199], ["N", 0.0, 0.5, 0.4066], ["N", 0.1667, 0.8333, 0.4066], ["N", 0.0, 0.0, 0.4066], ["N", 0.1667, 0.3333, 0.4066], ["N", 0.3333, 0.6667, 0.4066], ["N", 0.3333, 0.1667, 0.4066], ["N", 0.5, 0.5, 0.4066], ["N", 0.6667, 0.8333, 0.4066], ["N", 0.5, 0.0, 0.4066], ["N", 0.6667, 0.3333, 0.4066], ["N", 0.8333, 0.6667, 0.4066], ["N", 0.8333, 0.1667, 0.4066], ["Ga", 0.0, 0.5, 0.3661], ["Ga", 0.1667, 0.8333, 0.3661], ["Ga", 0.0, 0.0, 0.3661], ["Ga", 0.1667, 0.3333, 0.3661], ["Ga", 0.3333, 0.6667, 0.3661], ["Ga", 0.3333, 0.1667, 0.3661], ["Ga", 0.5, 0.5, 0.3661], ["Ga", 0.6667, 0.8333, 0.3661], ["Ga", 0.5, 0.0, 0.3661], ["Ga", 0.6667, 0.3333, 0.3661], ["Ga", 0.8333, 0.6667, 0.3661], ["Ga", 0.8333, 0.1667, 0.3661], ["N", 0.1667, 0.6667, 0.3528], ["N", 0.3333, 1.0, 0.3528], ["N", 0.1667, 0.1667, 0.3528], ["N", 0.3333, 0.5, 0.3528], ["N", 0.5, 0.8333, 0.3528], ["N", 0.5, 0.3333, 0.3528], ["N", 0.6667, 0.6667, 0.3528], ["N", 0.8333, 1.0, 0.3528], ["N", 0.6667, 0.1667, 0.3528], ["N", 0.8333, 0.5, 0.3528], ["N", 0.0, 0.8333, 0.3528], ["N", 1.0, 0.3333, 0.3528], ["H", 0.3333, 1.0, 0.3317], ["H", 0.1667, 0.1667, 0.3317], ["H", 0.3333, 0.5, 0.3317], ["H", 0.5, 0.8333, 0.3317], ["H", 0.6667, 0.6667, 0.3317], ["H", 0.6667, 0.1667, 0.3317], ["H", 0.8333, 0.5, 0.3317], ["H", 0.0, 0.8333, 0.3317], ["H", 1.0, 0.3333, 0.3317], ["Ga", 0.9979, 0.4979, 0.0016], ["Ga", 0.1649, 0.8298, 0.0014], ["Ga", 0.0008, 0.0008, 0.0046], ["Ga", 0.1626, 0.3334, 0.9978], ["Ga", 0.3334, 0.6639, 0.9972], ["Ga", 0.3319, 0.1626, 0.9986], ["Ga", 0.4936, 0.4961, 0.9992], ["Ga", 0.6621, 0.8312, 0.9972], ["Ga", 0.4937, 0.994, 0.9992], ["Ga", 0.6623, 0.3295, 0.0028], ["Ga", 0.8291, 0.6623, 0.0007], ["Ga", 0.8259, 0.1666, 0.0], ["N", 0.168, 0.6639, 0.0133], ["N", 0.3296, 0.9961, 0.0141], ["N", 0.1656, 0.1689, 0.0126], ["N", 0.3286, 0.4968, 0.0123], ["N", 0.4987, 0.8295, 0.0126], ["N", 0.4943, 0.3313, 0.0137], ["N", 0.6631, 0.6661, 0.0121], ["N", 0.8306, 0.9985, 0.0116], ["N", 0.6599, 0.1608, 0.0143], ["N", 0.8314, 0.4983, 0.0146], ["N", 0.9959, 0.8313, 0.0134], ["N", 0.9964, 0.3293, 0.0133], ["Ga", 0.1682, 0.6663, 0.0536], ["Ga", 0.3339, 0.0001, 0.0537], ["Ga", 0.1685, 0.169, 0.0536], ["Ga", 0.3327, 0.5001, 0.0529], ["Ga", 0.4994, 0.8327, 0.0529], ["Ga", 0.4986, 0.3332, 0.0537], ["Ga", 0.6655, 0.6667, 0.053], ["Ga", 0.8312, 0.9995, 0.0536], ["Ga", 0.6652, 0.1653, 0.0541], ["Ga", 0.8333, 0.4997, 0.0544], ["Ga", 0.9997, 0.8321, 0.0544], ["Ga", 0.0001, 0.3328, 0.0536], ["N", 0.0, 0.5, 0.0671], ["N", 0.1667, 0.8333, 0.0671], ["N", 0.0, 0.0, 0.0671], ["N", 0.1667, 0.3333, 0.0671], ["N", 0.3333, 0.6667, 0.0671], ["N", 0.3333, 0.1667, 0.0671], ["N", 0.5, 0.5, 0.0671], ["N", 0.6667, 0.8333, 0.0671], ["N", 0.5, 0.0, 0.0671], ["N", 0.6667, 0.3333, 0.0671], ["N", 0.8333, 0.6667, 0.0671], ["N", 0.8333, 0.1667, 0.0671], ["Ga", 0.0, 0.5, 0.1076], ["Ga", 0.1667, 0.8333, 0.1076], ["Ga", 0.0, 0.0, 0.1076], ["Ga", 0.1667, 0.3333, 0.1076], ["Ga", 0.3333, 0.6667, 0.1076], ["Ga", 0.3333, 0.1667, 0.1076], ["Ga", 0.5, 0.5, 0.1076], ["Ga", 0.6667, 0.8333, 0.1076], ["Ga", 0.5, 0.0, 0.1076], ["Ga", 0.6667, 0.3333, 0.1076], ["Ga", 0.8333, 0.6667, 0.1076], ["Ga", 0.8333, 0.1667, 0.1076], ["N", 0.1667, 0.6667, 0.1209], ["N", 0.3333, 1.0, 0.1209], ["N", 0.1667, 0.1667, 0.1209], ["N", 0.3333, 0.5, 0.1209], ["N", 0.5, 0.8333, 0.1209], ["N", 0.5, 0.3333, 0.1209], ["N", 0.6667, 0.6667, 0.1209], ["N", 0.8333, 1.0, 0.1209], ["N", 0.6667, 0.1667, 0.1209], ["N", 0.8333, 0.5, 0.1209], ["N", 0.0, 0.8333, 0.1209], ["N", 1.0, 0.3333, 0.1209], ["Ga", 0.1667, 0.6667, 0.1614], ["Ga", 0.3333, 1.0, 0.1614], ["Ga", 0.1667, 0.1667, 0.1614], ["Ga", 0.3333, 0.5, 0.1614], ["Ga", 0.5, 0.8333, 0.1614], ["Ga", 0.5, 0.3333, 0.1614], ["Ga", 0.6667, 0.6667, 0.1614], ["Ga", 0.8333, 1.0, 0.1614], ["Ga", 0.6667, 0.1667, 0.1614], ["Ga", 0.8333, 0.5, 0.1614], ["Ga", 0.0, 0.8333, 0.1614], ["Ga", 1.0, 0.3333, 0.1614], ["N", 0.0, 0.5, 0.1747], ["N", 0.1667, 0.8333, 0.1747], ["N", 0.0, 0.0, 0.1747], ["N", 0.1667, 0.3333, 0.1747], ["N", 0.3333, 0.6667, 0.1747], ["N", 0.3333, 0.1667, 0.1747], ["N", 0.5, 0.5, 0.1747], ["N", 0.6667, 0.8333, 0.1747], ["N", 0.5, 0.0, 0.1747], ["N", 0.6667, 0.3333, 0.1747], ["N", 0.8333, 0.6667, 0.1747], ["N", 0.8333, 0.1667, 0.1747], ["Ga", 0.0, 0.5, 0.2152], ["Ga", 0.1667, 0.8333, 0.2152], ["Ga", 0.0, 0.0, 0.2152], ["Ga", 0.1667, 0.3333, 0.2152], ["Ga", 0.3333, 0.6667, 0.2152], ["Ga", 0.3333, 0.1667, 0.2152], ["Ga", 0.5, 0.5, 0.2152], ["Ga", 0.6667, 0.8333, 0.2152], ["Ga", 0.5, 0.0, 0.2152], ["Ga", 0.6667, 0.3333, 0.2152], ["Ga", 0.8333, 0.6667, 0.2152], ["Ga", 0.8333, 0.1667, 0.2152], ["N", 0.1667, 0.6667, 0.2285], ["N", 0.3333, 1.0, 0.2285], ["N", 0.1667, 0.1667, 0.2285], ["N", 0.3333, 0.5, 0.2285], ["N", 0.5, 0.8333, 0.2285], ["N", 0.5, 0.3333, 0.2285], ["N", 0.6667, 0.6667, 0.2285], ["N", 0.8333, 1.0, 0.2285], ["N", 0.6667, 0.1667, 0.2285], ["N", 0.8333, 0.5, 0.2285], ["N", 0.0, 0.8333, 0.2285], ["N", 1.0, 0.3333, 0.2285], ["H", 0.3333, 1.0, 0.2496], ["H", 0.1667, 0.1667, 0.2496], ["H", 0.3333, 0.5, 0.2496], ["H", 0.5, 0.8333, 0.2496], ["H", 0.6667, 0.6667, 0.2496], ["H", 0.6667, 0.1667, 0.2496], ["H", 0.8333, 0.5, 0.2496], ["H", 0.0, 0.8333, 0.2496], ["H", 1.0, 0.3333, 0.2496], ["O", 0.196, 0.7291, 0.7761], ["Ga", 0.0796, 0.9503, 0.7972], ["O", 0.3551, 0.387, 0.8388], ["O", 0.3045, 0.1317, 0.9623], ["Ga", 0.0004, 0.6577, 0.9471], ["O", 0.9812, 0.9791, 0.9299], ["Ga", 0.6562, 0.4842, 0.949], ["N", 0.5296, 0.8929, 0.7929], ["N", 0.4912, 0.8435, 0.9019], ["Ga", 0.8836, 0.823, 0.6915], ["In", 0.2204, 0.3001, 0.7029], ["Ga", 0.2178, 0.043, 0.6783], ["O", 0.6187, 0.972, 0.725], ["O", 0.9189, 0.5118, 0.7371], ["O", 0.6993, 0.2953, 0.6933], ["N", 0.6981, 0.3327, 0.6223], ["Ga", 0.6019, 0.8617, 0.7579], ["O", 0.1808, 0.8006, 0.7154], ["O", 0.7275, 0.7507, 0.9038], ["Ga", 0.7687, 0.1917, 0.8888], ["N", 0.2507, 0.529, 0.8963], ["Ga", 0.4843, 0.8327, 0.9413], ["O", 0.3627, 0.6643, 0.9593], ["In", 0.5307, 0.311, 0.8869], ["O", 0.8715, 0.9815, 0.6965], ["Ga", 0.3604, 0.4217, 0.7991], ["Ga", 0.0198, 0.1689, 0.6391], ["Ga", 0.8164, 0.2241, 0.6832], ["O", 0.1777, 0.8461, 0.6202], ["Ga", 0.4619, 0.002, 0.8953], ["N", 0.6117, 0.1781, 0.9086], ["O", 0.6612, 0.85, 0.9585], ["In", 0.6547, 0.0926, 0.8194], ["Ga", 0.9183, 0.0816, 0.7292], ["O", 0.4993, 0.4909, 0.9608], ["Ga", 0.9812, 0.3851, 0.7412], ["O", 0.3934, 0.4836, 0.7168], ["O", 0.6751, 0.4683, 0.9137], ["O", 0.1479, 0.3471, 0.9594], ["O", 0.1644, 0.5026, 0.7317], ["O", 0.872, 0.1532, 0.8198], ["Ga", 0.7899, 0.8891, 0.9305], ["In", 0.3251, 0.6177, 0.7009], ["N", 0.6693, 0.4834, 0.8572], ["O", 0.9672, 0.6254, 0.8597], ["O", 0.9938, 0.5165, 0.6195], ["O", 0.9753, 0.5414, 0.8121], ["O", 0.9845, 0.3035, 0.7738], ["Ga", 0.514, 0.2878, 0.7009], ["N", 0.0802, 0.1119, 0.8062], ["O", 0.3956, 0.7519, 0.7376], ["In", 0.5381, 0.3058, 0.7961], ["Ga", 0.8075, 0.7906, 0.758], ["Ga", 0.292, 0.1457, 0.7468], ["O", 0.9342, 0.7814, 0.7816], ["In", 0.4122, 0.9341, 0.7128], ["In", 0.6729, 0.8687, 0.8737], ["O", 0.1627, 0.33, 0.6186], ["In", 0.335, 0.4752, 0.9316], ["Ga", 0.9373, 0.1187, 0.786], ["Ga", 0.5487, 0.5422, 0.8422], ["O", 0.421, 0.0981, 0.867], ["Ga", 0.3688, 0.6977, 0.8765], ["N", 0.0489, 0.8685, 0.6715], ["Ga", 0.9795, 0.055, 0.8961], ["O", 0.7083, 0.3048, 0.811], ["O", 0.5096, 0.9907, 0.6202], ["N", 0.3015, 0.7749, 0.8437], ["O", 0.1278, 0.4356, 0.85], ["Ga", 0.3021, 0.9821, 0.9465], ["O", 0.6557, 0.046, 0.8606], ["O", 0.5596, 0.5082, 0.8042], ["O", 0.4398, 0.0773, 0.744], ["O", 0.4428, 0.808, 0.6781], ["O", 0.3734, 0.3649, 0.8981], ["O", 0.6908, 0.0543, 0.6673], ["O", 0.8872, 0.7446, 0.7249], ["In", 0.3534, 0.359, 0.6425], ["O", 0.1844, 0.6675, 0.6672], ["O", 0.3158, 0.6785, 0.6211], ["O", 0.8419, 0.344, 0.8644], ["O", 0.6209, 0.4397, 0.7237], ["O", 0.8927, 0.9452, 0.8626], ["O", 0.4372, 0.0849, 0.8103], ["O", 0.8513, 0.1361, 0.6173], ["Ga", 0.9928, 0.1002, 0.8402], ["O", 0.8288, 0.64, 0.9625], ["Ga", 0.2679, 0.6197, 0.7618], ["O", 0.5034, 0.3395, 0.6653], ["O", 0.9781, 0.2892, 0.6619], ["O", 0.801, 0.0379, 0.9054], ["Ga", 0.4196, 0.7291, 0.8182], ["O", 0.8976, 0.2339, 0.7175], ["O", 0.2732, 0.4611, 0.6694], ["O", 0.1919, 0.9771, 0.766], ["N", 0.3974, 0.3236, 0.7675], ["N", 0.2953, 0.5512, 0.7954], ["O", 0.1472, 0.8154, 0.9635], ["O", 0.0958, 0.194, 0.8724], ["Ga", 0.2481, 0.3824, 0.8707], ["In", 0.6488, 0.8744, 0.6919], ["Ga", 0.1036, 0.6999, 0.8324], ["O", 0.9803, 0.6243, 0.9114], ["O", 0.2888, 0.9364, 0.9114], ["Ga", 0.6786, 0.6853, 0.6354], ["O", 0.352, 0.1922, 0.6189], ["O", 0.1483, 0.8859, 0.8252], ["O", 0.8895, 0.5638, 0.6766], ["O", 0.3602, 0.998, 0.666], ["Ga", 0.3261, 0.8241, 0.6446], ["N", 0.8418, 0.6785, 0.6226], ["In", 0.1372, 0.4897, 0.6427], ["Ga", 0.811, 0.4518, 0.8386], ["O", 0.8144, 0.1927, 0.9624], ["O", 0.6513, 0.3266, 0.965], ["N", 0.8238, 0.9764, 0.7606], ["In", 0.5143, 0.1826, 0.6411], ["In", 0.0656, 0.4157, 0.8106], ["In", 0.0377, 0.4949, 0.8847], ["N", 0.6186, 0.6978, 0.7512], ["Ga", 0.8327, 0.5044, 0.637], ["Ga", 0.6808, 0.0048, 0.6313], ["Ga", 0.6381, 0.1695, 0.9463], ["Ga", 0.0716, 0.7179, 0.6849], ["In", 0.3702, 0.939, 0.7775], ["O", 0.1624, 0.1732, 0.6637], ["O", 0.1085, 0.1687, 0.7349], ["O", 0.005, 0.0033, 0.6197], ["In", 0.8175, 0.6326, 0.8884], ["O", 0.9997, 0.5008, 0.9633], ["O", 0.6675, 0.837, 0.6192], ["N", 0.5129, 0.6943, 0.8492], ["In", 0.0483, 0.7384, 0.751], ["N", 0.322, 0.1684, 0.7074], ["O", 0.9421, 0.3162, 0.9107], ["O", 0.707, 0.7345, 0.6726], ["Ga", 0.3301, 0.9693, 0.8406], ["Ga", 0.7916, 0.4787, 0.7097], ["Ga", 0.5156, 0.5051, 0.7449], ["O", 0.5176, 0.5329, 0.6204], ["Ga", 0.9816, 0.3365, 0.9466], ["Ga", 0.0171, 0.8477, 0.6328], ["N", 0.4844, 0.9915, 0.9599]]}, "definitions": "The barrier for holes is the channel's valence edge less the insulator's, and that for electrons is the insulator's conduction edge less the channel's. By our own rule, the glass's valence edge passes over one filled level for every 20 anions, which in oxides usually puts it 0.2 to 0.7 eV under the highest, and with nitrogen can put it further. Its conduction edge passes over up to as many empty levels that are spread over fewer than ten atoms.", "run_times": ["r²SCAN and HSE06 on the channel's crystal (4 atoms): 11 s on 16 vCPUs (Intel Xeon).", "melt, quench and vibrations of the glass with PET-MAD, 6 runs (125 atoms): 2,183 to 3,270 s each on 4 vCPUs (AMD EPYC).", "r²SCAN relaxation of the glass in the DFT code, 5 runs (125 atoms): 107 to 531 s each on 16 vCPUs (AMD EPYC, Intel Xeon).", "levels of the glass in the DFT code, once with HSE06 and twice with dielectric-dependent PBE0, 5 runs (125 atoms): 410 to 652 s each on 16 vCPUs (AMD EPYC).", "r²SCAN relaxation of the glass in the DFT code, with no result: 263 s on 16 vCPUs (AMD EPYC).", "melt and quench of the insulator on the channel with PET-MAD, 10 runs (311 atoms): 1,279 to 1,990 s each on 16 vCPUs (AMD EPYC).", "r²SCAN relaxation of the stack in the DFT code, 10 runs (401 atoms): 484 to 831 s each on 16 vCPUs (AMD EPYC, Intel Xeon)."]}